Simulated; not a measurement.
{"formula": "LuOCl", "space_group": "R-3m", "property": "effective masses", "method": {"name": "r²SCAN+rVV10 without spin–orbit coupling or phonons, as the bare bands' conductivity masses, averaged over each edge's carriers at 300 K", "program": "The DFT code and BoltzTraP2 26.3.1", "known_error": "In our tests against HSE06 with spin–orbit coupling, r²SCAN's mean masses were 8% off for the electrons of 12 semiconductors and 13% off for the holes of nine, which were mostly too light."}, "notes": ["A carrier's mass is the harmonic mean over directions.", "The distance to the next band is the least at one k-point, among the states within 0.1 eV of the edge.", "r²SCAN puts lutetium's filled 4f level too high, so it may form the valence top here or mix into it, where a real crystal's doesn't.", "Values are capped at 50 mₑ. A heavier mass is only rough, and the interpolation's noise can make it far too light.", "Coordinates of k are in the reciprocal axes of the conventional cell.", "The remaining notes are on the crystal's structure and ground state.", "The gap in r²SCAN+rVV10 is typically 20 to 30% too narrow, by our tests."], "caution": "The crystal's structure or ground state is in some doubt; see the notes after the results.", "structure": {"cell": {"a": 3.685, "c": 27.727}, "sites": [["Lu", "6c", 0, 0, 0.2172], ["O", "6c", 0, 0, 0.1366], ["Cl", "6c", 0, 0, 0.3877]], "relaxed_in": "r²SCAN+rVV10", "starting_structure": "a calculated one from the Alexandria database"}, "values": {"electron_mass_mₑ": 1.4, "electron_masses_by_direction_mₑ": {"in the ab plane": 0.93, "along c": "over 50"}, "electron_density_of_states_mass_mₑ": 4.2, "effective_density_of_conduction_states_at_300_K_per_cm3": 2.1e+20, "conduction_bottom_at": "near k = (0.34, 0.33, 0.5)", "distance_to_the_next_conduction_band_eV": 1.58, "hole_mass_mₑ": 2.4, "hole_masses_by_direction_mₑ": {"in the ab plane": 3.6, "along c": 1.4}, "hole_density_of_states_mass_mₑ": 3.3, "effective_density_of_valence_states_at_300_K_per_cm3": 1.5e+20, "valence_top_at": "Γ", "distance_to_the_next_valence_band_eV": 0.27}, "ground_state": {"method": "r²SCAN+rVV10", "program": "dft", "energy_above_hull_meV_per_atom": 0, "magnetic_order": "none"}, "notes_on_the_results": {"notes": ["Electrons, whose edge lies at a point near k = (0.34, 0.33, 0.5): 0.93 mₑ in the ab plane and 190 along c, with a harmonic mean of 1.40. Their density-of-states mass, with all bands and valleys, is 4.18 mₑ. At the edge's own wavevector, the next band lies 1.66 eV higher. Among the states within 0.1 eV of the edge, that vertical distance falls to about 1.58 eV.", "The remaining notes are on the crystal's structure and ground state.", "Learned potentials relaxed some other structures of this formula and put them higher, and DFT didn't calculate them, so one may still be lower."]}, "run_times": {"this_property": ["r²SCAN+rVV10 single point with band energies, 2 runs (6 atoms, 100 k-points): 4 s (bands at 1 k-point) and 7 s (bands at 66 k-points) on 4 vCPUs (AMD EPYC).", "r²SCAN+rVV10 single point with band energies, 4 runs (6 atoms, 100 k-points): from 6 s (bands at 256 k-points) to 8 s (bands at 320 k-points) on 16 vCPUs, summing to 29 s.", "BoltzTraP2, band interpolation and Boltzmann transport (6 atoms, 6 bands, 541 irreducible k-points): 12 s on 4 vCPUs (AMD EPYC).", "Together these used 9.3 vCPU-minutes."]}}